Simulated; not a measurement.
{"formula": "KBaInSb2", "space_group": "C2/m", "property": "Bader charges", "method": {"name": "r²SCAN+rVV10, with Bader's analysis of the density", "program": "our DFT code", "known_error": "In our tests on over 100 crystals, our DFT code's and VASP's mean charges of an element differed by 0.01 e in the median, and by about 0.3 e at most, in perchlorates, where our DFT code's match a calculation with all the electrons."}, "notes": ["Sites are numbered by element in the order of the structure's list, and are given only where an element's atoms differ by 0.05 e or more.", "A Bader charge is not an oxidation state: in a salt it's usually smaller, and in an alloy it also counts how the atoms share the space.", "Our own script averages the atoms' charges, and gives any maximum of the density on a bond between two like atoms of a non-metal or metalloid to those atoms.", "The values leave out spin–orbit coupling."], "caution": "The crystal's structure or ground state is in some doubt; see the notes after the results.", "values": {"mean_charges_e": {"K": 0.75, "Ba": 1.28, "In": 0.42, "Sb": -1.23}, "charges_of_unlike_sites_e": {"Sb1": -1.27, "Sb2": -1.19}, "mean_basin_volumes_Å3": {"K": 25.6, "Ba": 32.9, "In": 28.6, "Sb": 55.0}}, "structure": {"cell": {"a": 18.301, "b": 4.843, "c": 10.089, "beta": 116.53}, "sites": [["K", "4i", 0.0846, 0, 0.4228], ["Ba", "4i", 0.2334, 0, 0.1791], ["In", "4i", 0.4382, 0, 0.1041], ["Sb", "4i", 0.1225, 0, 0.8024], ["Sb", "4i", 0.3883, 0, 0.7878]], "relaxed_in": "r²SCAN+rVV10", "starting_structure": "a calculated one from the Alexandria database"}, "ground_state": {"method": "r²SCAN+rVV10", "program": "our DFT code", "energy_above_hull_meV_per_atom": 69, "magnetic_order": "none"}, "notes_on_the_results": {"notes": ["The remaining notes are on the crystal's structure and ground state.", "In r²SCAN+rVV10, a gap as narrow as this crystal's is often half the real one, or less."]}, "run_times": {"this_property": ["Our DFT code, r²SCAN+rVV10 single point with Bader charges (10 atoms, 108 k-points): 16 s on 16 vCPUs (Intel Xeon)."]}}